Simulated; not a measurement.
{"formula": "As3Se2", "space_group": "R-3m", "property": "optical response and colour of a metal", "method": {"name": "r²SCAN+rVV10", "program": "dft", "known_error": "In our tests on 21 metals, its reflectance near 633 nm missed the measured one by 4 percentage points in the median, but by 19 to 28 in copper, TiN and AuAl₂, and in an earlier test by 38 in VN."}, "notes": ["The spectrum is that of independent particles, without local fields or spin–orbit coupling. The free electrons' damping isn't calculated, but taken as 0.1 eV. The transitions between bands are smeared by 0.1 eV, and their lifetimes, which would smooth peaks and dips, are left out.", "A reflectance is a flat surface's at normal incidence, and the colour is that of its mirror reflection in daylight. They and ε are means over polarisations. The film is free-standing and has that mean ε, and the sunlight is AM1.5G. The sphere is far smaller than the wavelength, and a value for a range is a mean over photon energy.", "Local fields would change ε most for light polarised perpendicular to its layers.", "The lowest plasmon is taken as the first energy at which ε₁ rises through zero with an ε₂ under 2, or under 5 if that zero is sharp. The strongest peak of energy loss can lie far higher. Over 8 eV ε₁ often grazes zero, so the plasmon can be many eV wide, and another zero could have counted. Its energy hasn't been tested against measurement."], "values": {"unscreened_plasma_energy_of_free_electrons_eV": 3.86, "least_unscreened_plasma_energy_over_polarisations_eV": 3.24, "polarisation_of_plasmon_and_onset": "across c", "lowest_plasmon_eV": 8.63, "interband_onset_eV": null, "reflectance_percent": {"450 nm": 51, "550 nm": 47, "633 nm": 41, "650 nm": 40}, "permittivity_at_633_nm": {"ε1": 17, "ε2": 9.8}, "interband_ε2": {"0.5 eV": 20, "0.75 eV": 11, "1 eV": 11, "1.25 eV": 8.8, "1.5 eV": 12, "2 eV": 10, "3 eV": 27, "5 eV": 7.6}, "colour_CIELAB": {"L*": 74, "a*": -3, "b*": -6, "C*": 7}, "sunlight_absorbed_by_an_opaque_piece_percent": 54, "daylight_through_a_10_nm_film_percent": 25, "width_of_hyperbolic_range_eV": 0.0, "absorption_of_a_small_sphere_in_water_um2_per_um3": {"400 to 700 nm": 6.2, "700 to 1350 nm": 6.3}, "mean_interband_ε2_from_800_to_2500_nm": 11}, "structure": {"cell": {"a": 3.667, "c": 28.909}, "sites": [["As", "3a", 0, 0, 0], ["As", "6c", 0, 0, 0.1896], ["Se", "6c", 0, 0, 0.3881]], "relaxed_in": "r²SCAN+rVV10", "starting_structure": "a calculated one from the Alexandria database"}, "ground_state": {"method": "r²SCAN+rVV10", "program": "dft", "energy_above_hull_meV_per_atom": 70, "magnetic_order": "none"}, "notes_on_the_results": {"notes": ["The free electrons' plasma energy is 3.86 eV (4.1 across c and 3.2 along c). The plasmon is given for light polarised across c, where the crystal conducts best. That polarisation's ε₁ first rises through zero at 1.11 eV, but with an ε₂ of 10 that is too damped to count as a plasmon. The lowest zero that is sharp, or has little loss, is the plasmon at 8.63 eV.", "Up to 8 eV, the mean ε₂ of the transitions between bands has a local peak of 32 at 3.4 eV. For light polarised across c, the ε₂ of the transitions between bands is already over 1 at 0.3 eV, the lowest energy that is looked at, so no onset is given. A clear window, in which it stays under 1 just above the plasmon, is looked for only where the plasmon lies under 5 eV.", "At 633 nm, depending on the polarisation, it reflects 43% across c and 38% along c, a contrast of 5 points.", "Between 0.5 and 5 eV, a small sphere of it in water absorbs with its most prominent peak at 1.09 eV, where its cross-section for each volume is 8.2 μm² per μm³ and ε is −0.54 + 10i for the polarisation that absorbs most. By 5 eV that cross-section has risen further, to 47. The sphere's plasmon needs ε₁ near −3.5 and a small ε₂.", "From 0.69 eV to 1.10 eV, ε₁ is negative for one polarisation and positive for another. But to count as hyperbolic it has to be larger in size than ε₂ in both, and no such range is 0.05 eV wide. Within that stretch it comes nearest at 0.78 eV, where ε is −15 + 17i across c and 8.3 + 9.3i along c."]}, "run_times": {"this_property": ["r²SCAN+rVV10 single point with independent-particle optics (5 atoms, 675 k-points, 33 empty bands): 11 min on 4 vCPUs (AMD EPYC)."]}}